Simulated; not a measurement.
{"formula": "SrBi2O6", "space_group": "P-31m", "property": "the band gap as a Kohn–Sham gap plus an explicit derivative discontinuity", "method": {"name": "the GLLB-SC potential, starting from the crystal as relaxed in r²SCAN", "program": "GPAW 26.7.0", "run_in": "GLLB-SC", "in_general": "Kuisma and colleagues' potential (2010) models exact exchange, and jumps when an electron is added. It runs self-consistently on the ground state's structure, in any antiferromagnetic order, without spin–orbit coupling. Against measured gaps (Tran and Blaha's list, 2017), at measured cells, ours err by 0.35 eV without bias for 29 common s–p semiconductors. They average 0.8 eV too high for 19 wide-gap insulators, and 0.9 too low for four copper(I) compounds. GPAW gives the levels and the discontinuity, and our own scripts find the band edges. Any check in JDFTx uses pseudopotentials from an atomic solver of our own, since it can't read GPAW's files."}, "structure": {"cell": {"a": 5.571, "c": 5.369}, "sites": [["Sr", "1a", 0, 0, 0], ["Bi", "2d", "1/3", "2/3", 0.5], ["O", "6k", 0.3706, 0, 0.2831]], "relaxed_in": "r²SCAN", "starting_structure": "a measured one from the Crystallography Open Database"}, "values": {"band_gap_in_GLLB-SC_in_eV": 3.33, "excess_of_the_least_direct_gap_over_the_band_gap_in_GLLB-SC_in_eV": 0.11}, "notes_on_the_results": {"notes": ["Band gap in GLLB-SC, by GPAW, on the structure that r²SCAN gave: 3.33 eV, indirect, from a point near k = (0.34, 0.33, 0.24) to Γ. The least direct gap is 3.44 eV, at Γ. Here k is in the reciprocal axes of the conventional cell.", "The Kohn–Sham levels lie 2.26 eV apart, and the derivative discontinuity raises the empty ones by 1.07 eV.", "Band gap in r²SCAN itself, by our DFT code in the ground state: 1.77 eV, indirect, from a point near k = (0.33, 0.33, 0.24) to Γ."]}, "run_times": {"this_calculation": ["GPAW, GLLB-SC ground state and band-edge search (9 atoms, 80 k-points): 69 s on 16 vCPUs (Intel Xeon)."]}}